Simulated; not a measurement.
{"series": "Capture at the (-2/-3) level of Al_C in diamond, alone and with a neighbouring defect", "what_changes": "the neighbour", "about": "These values are gathered from the members' own records, and the series may have further members that aren't given here. A pair of members is compared in the methods that have both. The methods disagree on it if two put it in opposite orders, each by more than any stated margin, and it's otherwise too close to tell if one is within that margin. Signs are counted likewise. A percentage is null where the mean size is within the margin. Agreement between methods doesn't show that they're right.", "quantities": [{"quantity": "the level above the valence band, in eV", "methods_and_checks": ["DFT, in supercells of 120 to 224 sites, with the screened hybrid HSE06, r²SCAN with 1/ε∞ of exact exchange (DD-r²SCAN), the middle-range hybrid HISS and plain r²SCAN. Each has its own band edges and its own curves, along the line between the two charges' minima. A small v is a vacancy. HSE06's levels passed their lab check, missing 55 measured ones, mostly in Si, Ge and GaN, by 0.13 eV on average (10% of the gap), while HISS's and r²SCAN's failed it. HSE06's differences within a host missed by 0.14 eV, nearly their own mean size, its only three in oxides were about 0.4 eV too shallow, and no gate oxide or silicon nitride was checked."], "members": [{"member": "Al_C–v_C", "note": "Its own record has further notes.", "HSE06": 3.69, "DD-r²SCAN": 3.77, "HISS": 3.93, "r²SCAN": 3.29}, {"member": "Al_C–Si_C", "note": "-2 is never the stable charge. Its own record has further notes. In Al_C–Si_C(-2), Al has left its site. In Al_C–Si_C(-3), Al has left its site. It's outside the gap in r²SCAN.", "HSE06": 5.24, "DD-r²SCAN": 5.43, "HISS": 5.7, "r²SCAN": 4.71}], "agreement": {"margin": 0.03, "all methods": {"on_each_member's_sign": {"agree": 2, "disagree": 0}, "on_each_pair's_order": {"agree": 1, "disagree": 0}}, "DD-r²SCAN against HSE06": {"on_each_member's_sign": {"agree": 2, "disagree": 0}, "on_each_pair's_order": {"agree": 1, "disagree": 0}, "mean_difference": 0.135, "mean_absolute_difference_as_percent_of_the_mean_size": 3.0, "mean_absolute_difference_in_changes_between_members_as_percent_of_their_mean_size": 7.1}, "HISS against HSE06": {"on_each_member's_sign": {"agree": 2, "disagree": 0}, "on_each_pair's_order": {"agree": 1, "disagree": 0}, "mean_difference": 0.35, "mean_absolute_difference_as_percent_of_the_mean_size": 7.8, "mean_absolute_difference_in_changes_between_members_as_percent_of_their_mean_size": 14.2}, "r²SCAN against HSE06": {"on_each_member's_sign": {"agree": 2, "disagree": 0}, "on_each_pair's_order": {"agree": 1, "disagree": 0}, "mean_difference": -0.465, "mean_absolute_difference_as_percent_of_the_mean_size": 10.4, "mean_absolute_difference_in_changes_between_members_as_percent_of_their_mean_size": 8.4}}}, {"quantity": "the mean of the two charges' relaxation energies, in eV", "methods_and_checks": ["DFT, in supercells of 120 to 224 sites, with the screened hybrid HSE06, r²SCAN with 1/ε∞ of exact exchange (DD-r²SCAN), the middle-range hybrid HISS and plain r²SCAN. Each has its own band edges and its own curves, along the line between the two charges' minima. A small v is a vacancy. These missed their lab check: 20 in HSE06, mostly in GaN, were too large by 0.17 eV on average (53% of their mean), as an offset and not a factor, though changes within a host were good to 28%."], "members": [{"member": "Al_C–v_C", "note": "Its own record has further notes. r²SCAN's rests on an extended curve.", "HSE06": 0.06, "DD-r²SCAN": 0.06, "HISS": 0.18, "r²SCAN": 0.03}, {"member": "Al_C–Si_C", "note": "-2 is never the stable charge. Its own record has further notes. In Al_C–Si_C(-2), Al has left its site. In Al_C–Si_C(-3), Al has left its site.", "HSE06": 0.46, "DD-r²SCAN": 0.48, "HISS": 0.54, "r²SCAN": 0.39}], "agreement": {"margin": 0.03, "all methods": {"on_each_member's_sign": {"agree": 1, "disagree": 0, "too_close_to_tell": 1}, "on_each_pair's_order": {"agree": 1, "disagree": 0}}, "DD-r²SCAN against HSE06": {"on_each_member's_sign": {"agree": 2, "disagree": 0}, "on_each_pair's_order": {"agree": 1, "disagree": 0}, "mean_difference": 0.01, "mean_absolute_difference_as_percent_of_the_mean_size": 3.8, "mean_absolute_difference_in_changes_between_members_as_percent_of_their_mean_size": 5.0}, "HISS against HSE06": {"on_each_member's_sign": {"agree": 2, "disagree": 0}, "on_each_pair's_order": {"agree": 1, "disagree": 0}, "mean_difference": 0.1, "mean_absolute_difference_as_percent_of_the_mean_size": 38.5, "mean_absolute_difference_in_changes_between_members_as_percent_of_their_mean_size": 10.0}, "r²SCAN against HSE06": {"on_each_member's_sign": {"agree": 1, "disagree": 0, "too_close_to_tell": 1}, "on_each_pair's_order": {"agree": 1, "disagree": 0}, "mean_difference": -0.05, "mean_absolute_difference_as_percent_of_the_mean_size": 19.2, "mean_absolute_difference_in_changes_between_members_as_percent_of_their_mean_size": 10.0}}}]}